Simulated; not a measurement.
{"title": "HF breaking the last Si–O back bond of (*O)SiF₃, with a neighbouring group of the surface as the proton's relay, on amorphous SiO₂ with 4.1 OH per nm² (after 2 HF), at site 1", "sort": "cleavage of the last back bond", "process": "chemical etching, by neutral molecules or atoms in a vacuum, with no ions, light or solvent", "equation": "(*O)SiF₃ + HF(g) → *OH + SiF₄(g)", "notation": "A star marks an atom that is bound to the rest of the solid, a dot a dangling bond, and (g) one molecule or atom in the gas.", "surface": "amorphous SiO₂ with 4.1 OH per nm². On the reacting Si atom, F took the place of OH. The surface had already been through (*O)₃SiF + HF(g) → (*O)₂SiF₂ + *OH. Then came (*O)₂SiF₂ + HF(g) → (*O)SiF₃ + *OH. Each earlier step gave the lowest such product that a search found, whatever its barrier. The values are those of this slab's site 1 alone, and a glass's other sites can differ widely, even with the same formula.", "molecules": ["HF, hydrogen fluoride"], "series": [{"series": "A molecule breaks one of a surface atom's bonds (the etchant: HF; the surface: amorphous SiO₂ with 4.1 OH per nm²; the site: 1; the bond: to *O (a back bond); the atom's end groups: F₃; the atom's bonds to the solid: 1; the earlier steps: 2 × HF)", "what_changes": "the proton's relay", "here": "a group of the surface"}, {"series": "A molecule breaks one of a surface atom's bonds (the etchant: HF; the proton's relay: a group of the surface; the atom's end groups: F₃; the atom's bonds to the solid: 1; the earlier steps: 2 × HF; the kind of bond: one to the solid)", "what_changes": "the surface and its site", "here": "amorphous SiO₂ with 4.1 OH per nm²; site 1; (*O)SiF₃; bond to *O (a back bond)"}, {"series": "A molecule breaks one of a surface atom's bonds (the etchant: HF; the proton's relay: a group of the surface; the surface: amorphous SiO₂ with 4.1 OH per nm²; the site: 1; the atom's end groups at first: F; the kind of bond: one to the solid; the earlier steps' gas: HF)", "what_changes": "the number of earlier steps on that atom", "here": "2, (*O)SiF₃, bond to *O (a back bond)"}], "method": {"slab": "The slab was cut from a glass that the learned potential PET-MAD-S 1.6 quenched from the melt, and that r²SCAN+rVV10 relaxed to zero stress. Its lower part is held, and the cut bonds there are capped with H or OH. That potential chose which silanols to condense, and annealed the top, and r²SCAN+rVV10 then chose among several forms. For this record DFT relaxed all but the 34 held atoms of the slab's 104 (Si₂₉H₁₃O₅₉F₃), in a periodic cell of 12.05 by 12.04 Å at 91° (1.45 nm²) that is 27.5 Å high.", "dft": "Plane-wave PAW DFT, with a cutoff of 570 eV (around which the plane waves fade out), the Γ point alone, Gaussian smearing of 0.01 eV and a dipole correction. Each gas is one molecule in a box, at the same cutoff. Structures were converged on r²SCAN+rVV10's own forces, to 0.03 eV/Å unless a doubt says otherwise, by our optimiser, in which a learned potential only chooses the next point. Each energy is then a single point with a search for lower electronic states, magnetic ones included. The values in HSE06-D3(BJ), rev-vdW-DF2, RPBE and ωB97M-V are such single points on r²SCAN+rVV10's structures, and not those methods' own minima or saddles. RPBE has no dispersion term, so can put a state that dispersion binds, as it does a large adsorbed molecule, far too high.", "search": "Paths were searched with the potential PET-MAD (PET-MAD-S 1.6, learned from r²SCAN without spin), with D3(BJ) added. From 3 choices of reacting atoms it relaxed 218 poses with the bonds half made, tried to climb from 32 of them to saddles, and drove the bonds from 16 other starts, and found 38 paths, repeats included. 9 of the lowest paths were then tried in DFT. Each saddle has a negative curvature in DFT, and was followed down on both sides. A lower path, or another reaction altogether, may exist. Any barrier between the gas and the path's start wasn't searched for in DFT. Beside those counts, a second search from 40 new starts, with another learned potential, offered DFT two further paths. The lowest product was also sought by a second search, from new starts. Paths were only sought at the bonds that have a relay nearby, but products at any of the site's like bonds. ", "clusters": "A value “on a cluster” is the slab's in ωB97M-V, plus the named method's less ωB97M-V's on H8F4O2Si3, which is cut from each structure around the reacting atoms, with H on its 6 cut bonds. A gas is its own cluster. Those runs are the DFT code's, all-electron and scalar-relativistic, with the functionals in x2c-TZVPPall with added diffuse functions, and with no counterpoise correction. CCSD(T) is on restricted Hartree–Fock orbitals, with a frozen core and frozen natural orbitals, in x2c-TZVPPall, and MP2 adds the step to x2c-QZVPPall with diffuse functions, without extrapolating. Whatever the cluster leaves out, such as most of a molecule's binding by dispersion, stays the hybrid's. As a test of the cut, the change from r²SCAN+rVV10 to ωB97M-V in the barrier differs by 0.02 eV between cluster and slab, or 4% of that value. The lowest product has a cluster of its own, around its reacting atoms and any other changed bonds, which is cut from the surface before the step too. No test of that cut is given.", "zero_point_terms": "They are harmonic, from the vibrations of 11 atoms at and around the reacting bonds, with all the others held.", "warnings": "The optimiser's points go through the program's interface for dynamics, which can warn of a trajectory's energy whenever the search jumps to an unrelated structure. A real change of electronic state at a given structure shows against its single point, and is then listed as a doubt."}, "known_errors": ["Where 17 saddles from the same search were set against experiments, mostly for small molecules on silicon and metals, r²SCAN+rVV10's energy from the gas was off by 0.38 eV on average (70% of their mean size), and too low in 16. Against seven measured activation energies of eliminations from silanes, halodisilanes and germanes in the gas, r²SCAN+rVV10 with zero-point terms was off by 0.18 eV on average (8%), and missed our mark on the changes between like reactions (0.28 eV off, or about 100% of their mean size). On those molecules ωB97M-V (7%) and CCSD(T) (5%) met our marks. The highest step of one atom's removal didn't predict the measured activation energies of eight whole etches of Si and SiO₂, and missed our mark. Three of those, all by halogens or their atoms, had a stage for which no path to a stable product was found, and the other five were off by 0.8 eV on average (about 80%).", "In a random 44 steps with a whole barrier, a harder search from another seed moved that by a mean 0.04 eV (3%), and lowered no highest saddle by over 0.05 eV, but in two it found only a barrier 0.3 or 0.5 eV (5 or 48%) higher. Of eight with a partial or stray path, it lowered one by 1.05 eV (75% of those barriers' mean). Of 11 with no barrier, it gave a saddle in one. ", "Energies are electronic ones, extrapolated to no smearing, with no zero-point, thermal or entropy terms and no spin–orbit coupling. They hold for this slab and coverage, and the slab's size wasn't varied for this case.", "A surface that earlier steps prepared may not be in its lowest form. "], "doubts": ["This is one patch of 1.5 nm² of one glass, whose sites differ from each other and from other patches'. It has strained small rings, and hollows about 5 Å deep."], "reacting_bonds": {"mechanism_searched": "The reacting Si atom gains F, and the O atom from which it parts gains H. The proton goes by way of a neighbouring group of the surface, which takes it and gives up one of its own.", "site_and_mechanism": "by a relay", "bonds_to_form": ["Si74–F105", "O90–H106", "O78–H91"], "bonds_to_break": ["F105–H106", "O90–H91", "Si74–O78"]}, "outcome": "One saddle was found on the path. The step's largest rise is from the adsorbed complex to the products apart. ", "values": [{"quantity": "barrier", "definition": "The energy of the saddle less that of the adsorbed complex. The path itself starts 0.11 eV above the latter, and no barrier between those two was calculated.", "eV": {"r²SCAN+rVV10": 0.57, "CCSD(T) on a cluster": 0.84, "HSE06-D3(BJ)": 0.67, "rev-vdW-DF2": 0.64, "RPBE": 0.84, "ωB97M-V": 0.74}, "agreement": "The slab's 4 methods with dispersion span 0.17 eV, or 30% of r²SCAN+rVV10's value.", "zero_point_term_to_add_eV": {"r²SCAN+rVV10": -0.01}}, {"quantity": "saddle's energy from the gas", "definition": "The energy of the saddle less that of the reactants apart. It's negative where the saddle lies below the gas's level.", "eV": {"r²SCAN+rVV10": -0.08, "CCSD(T) on a cluster": 0.28, "HSE06-D3(BJ)": 0.09, "rev-vdW-DF2": 0.06, "RPBE": 0.6, "ωB97M-V": 0.16}, "agreement": "The slab's 4 methods with dispersion disagree on the sign, and span 0.24 eV. RPBE, without dispersion, has the opposite sign to r²SCAN+rVV10. CCSD(T) on a cluster has the opposite sign to r²SCAN+rVV10.", "zero_point_term_to_add_eV": {"r²SCAN+rVV10": 0.07}}, {"quantity": "reverse barrier"}, {"quantity": "largest rise", "definition": "Each method's own largest rise from one state to a later one, between the reactants and the products, among the states that it calculated. In r²SCAN+rVV10 it's from the adsorbed complex to the products apart. In r²SCAN+rVV10 its surface after the step lies 0.17 eV above the lowest product found, so a better way to the gas may need up to that much less.", "eV": {"r²SCAN+rVV10": 0.61, "CCSD(T) on a cluster": 0.84, "HSE06-D3(BJ)": 0.67, "rev-vdW-DF2": 0.64, "RPBE": 0.84, "ωB97M-V": 0.74}, "agreement": "The slab's 4 methods with dispersion span 0.13 eV, or 21% of r²SCAN+rVV10's value.", "zero_point_term_to_add_eV": {"r²SCAN+rVV10": 0.0}}, {"quantity": "adsorption energy", "definition": "The energy of the adsorbed complex less that of the reactants apart. It's negative where the gas binds, before it reacts. Only places near the reacting sites were searched.", "eV": {"r²SCAN+rVV10": -0.65, "CCSD(T) on a cluster": -0.56, "HSE06-D3(BJ)": -0.58, "rev-vdW-DF2": -0.58, "RPBE": -0.23, "ωB97M-V": -0.58}, "agreement": "The slab's 4 methods with dispersion agree on the sign, and span 0.07 eV, or 11% of r²SCAN+rVV10's value. RPBE, without dispersion, has the same sign as r²SCAN+rVV10.", "zero_point_term_to_add_eV": {"r²SCAN+rVV10": 0.08}}, {"quantity": "reaction energy", "definition": "The energy of the products apart less that of the reactants apart. It's negative where the step releases energy. The surface after was relaxed from this path's end, and may not be in its lowest form.", "eV": {"r²SCAN+rVV10": -0.04, "CCSD(T) on a cluster": -0.01, "HSE06-D3(BJ)": -0.01, "rev-vdW-DF2": -0.09, "RPBE": -0.4, "ωB97M-V": 0.01}, "agreement": "The slab's 4 methods with dispersion lie on both sides of zero, and span 0.10 eV. RPBE, without dispersion, has the same sign as r²SCAN+rVV10.", "zero_point_term_to_add_eV": {"r²SCAN+rVV10": 0.08}}, {"quantity": "reaction energy to the lowest product found", "definition": "The same equation's energy, to the lowest product of a separate search over sites and conformers, which a learned potential proposed and DFT relaxed. No path to that product is given. This case's series take this value. Its route or site: by a relay. In it O78 is bonded to H93 and Si71; O92 is bonded to H106 and Si71; H93 is bonded to O78; H106 is bonded to O92.", "eV": {"r²SCAN+rVV10": -0.21, "CCSD(T) on a cluster": -0.17, "HSE06-D3(BJ)": -0.16, "rev-vdW-DF2": -0.26, "RPBE": -0.48, "ωB97M-V": -0.17}, "agreement": "The slab's 4 methods with dispersion agree on the sign, and span 0.10 eV, or 48% of r²SCAN+rVV10's value. RPBE, without dispersion, has the same sign as r²SCAN+rVV10."}, {"quantity": "reaction energy before anything leaves", "definition": "The energy of the path's end less that of the reactants apart.", "eV": {"r²SCAN+rVV10": -0.48, "CCSD(T) on a cluster": -0.37, "HSE06-D3(BJ)": -0.4, "rev-vdW-DF2": -0.42, "RPBE": -0.35, "ωB97M-V": -0.4}, "agreement": "The slab's 4 methods with dispersion agree on the sign, and span 0.08 eV, or 17% of r²SCAN+rVV10's value. RPBE, without dispersion, has the same sign as r²SCAN+rVV10.", "zero_point_term_to_add_eV": {"r²SCAN+rVV10": 0.1}}, {"quantity": "desorption energy of what leaves", "definition": "The energy of the products apart less that of the path's end. It includes the surface's relaxation afterwards, and no barrier to it was searched for. In r²SCAN+rVV10 its surface after the step lies 0.17 eV above the lowest product found, so a better way to the gas may need up to that much less.", "eV": {"r²SCAN+rVV10": 0.44, "CCSD(T) on a cluster": 0.36, "HSE06-D3(BJ)": 0.39, "rev-vdW-DF2": 0.33, "RPBE": -0.05, "ωB97M-V": 0.41}, "agreement": "The slab's 4 methods with dispersion agree on the sign, and span 0.11 eV, or 25% of r²SCAN+rVV10's value. RPBE, without dispersion, has the opposite sign to r²SCAN+rVV10.", "zero_point_term_to_add_eV": {"r²SCAN+rVV10": -0.03}}], "rate_constants": {"about": "log₁₀ of rates in s⁻¹ over one saddle at one site, by harmonic transition-state theory. Each takes its method's energies, and r²SCAN+rVV10's quantum vibrations of the atoms that the zero-point terms cover, with those under 50 cm⁻¹ raised to that. The spread is that of the methods with dispersion. It isn't the whole error, since tunnelling, other paths, anharmonic motion and the other atoms' entropy are left out. None is given where a barrier is too low for the theory, or from a molecule that the method binds by under 3kT. They haven't been checked against measurements, and aren't rates of growth or etching.", "tables": [{"of": "From the gas over the saddle. It's for a free site and an ideal gas at 1 Torr, and holds while adsorbed molecules mostly desorb again. None is given where they would mostly fill the site.", "rates": [{"celsius": 25, "log10_per_second": {"r²SCAN+rVV10": null, "CCSD(T) on a cluster": -3.9, "HSE06-D3(BJ)": -0.8, "rev-vdW-DF2": -0.2, "RPBE": -9.4, "ωB97M-V": -2.0}}, {"celsius": 250, "log10_per_second": {"r²SCAN+rVV10": 1.5, "CCSD(T) on a cluster": -1.9, "HSE06-D3(BJ)": -0.1, "rev-vdW-DF2": 0.2, "RPBE": -5.1, "ωB97M-V": -0.8}, "spread_in_decades": 3.4}, {"celsius": 600, "log10_per_second": {"r²SCAN+rVV10": 1.2, "CCSD(T) on a cluster": -0.8, "HSE06-D3(BJ)": 0.2, "rev-vdW-DF2": 0.4, "RPBE": -2.7, "ωB97M-V": -0.2}, "spread_in_decades": 2.0}]}, {"of": "From the adsorbed complex over the saddle. The molecule can desorb instead, so this doesn't rank gases by how readily they react.", "rates": [{"celsius": 25, "log10_per_second": {"r²SCAN+rVV10": 1.8, "CCSD(T) on a cluster": -2.6, "HSE06-D3(BJ)": 0.2, "rev-vdW-DF2": 0.7, "RPBE": -2.6, "ωB97M-V": -1.1}, "spread_in_decades": 4.4}, {"celsius": 250, "log10_per_second": {"r²SCAN+rVV10": 5.6, "CCSD(T) on a cluster": 3.1, "HSE06-D3(BJ)": 4.7, "rev-vdW-DF2": 5.0, "RPBE": 3.1, "ωB97M-V": 3.9}, "spread_in_decades": 2.5}, {"celsius": 600, "log10_per_second": {"r²SCAN+rVV10": 7.5, "CCSD(T) on a cluster": 6.0, "HSE06-D3(BJ)": 7.0, "rev-vdW-DF2": 7.2, "RPBE": null, "ωB97M-V": 6.5}, "spread_in_decades": 1.5}]}, {"of": "Backwards from the path's end over the saddle. The molecule can desorb instead, so this doesn't rank gases by how readily they react.", "rates": [{"celsius": 25, "log10_per_second": {"r²SCAN+rVV10": 5.1, "CCSD(T) on a cluster": 0.9, "HSE06-D3(BJ)": 3.6, "rev-vdW-DF2": 3.8, "RPBE": null, "ωB97M-V": 2.3}, "spread_in_decades": 4.2}, {"celsius": 250, "log10_per_second": {"r²SCAN+rVV10": 7.5, "CCSD(T) on a cluster": 5.1, "HSE06-D3(BJ)": 6.6, "rev-vdW-DF2": 6.8, "RPBE": null, "ωB97M-V": 5.9}, "spread_in_decades": 2.4}, {"celsius": 600, "log10_per_second": {"r²SCAN+rVV10": 8.7, "CCSD(T) on a cluster": 7.3, "HSE06-D3(BJ)": 8.2, "rev-vdW-DF2": 8.3, "RPBE": null, "ωB97M-V": 7.8}, "spread_in_decades": 1.4}]}]}, "notes": ["Where two minima follow each other on the path, the saddle between them wasn't located. They can differ in conformation or in bonding.", "No saddle was located between intermediate 1 and the path's end. But a chain of 56 DFT points joins them, in steps of at most 0.45 Å for an atom and 0.15 Å for a bond, and in r²SCAN+rVV10 its top lies at -0.26 eV, against -0.08 eV for the saddle."], "states": {"about": "All of these are r²SCAN+rVV10's, unless a key names another method. An atom's number is its place in the cell, and a bonded neighbour is any atom within about 1.3 times the sum of the covalent radii, which at a saddle can be a mere contact. Energies count from the surface before the step, with any arriving gas far away. An imaginary wavenumber is from DFT's curvature along a direction that the optimiser's model gave, so its size is a lower limit. Stiff vibrations are the harmonic ones above 1300 cm⁻¹, of the atoms around the reacting bonds alone. A slab's gap and edges are those of the whole thin slab at its k-points, surface states and underside included, so they aren't the material's own. Where a molecule has no bound empty level, its LUMO is a state of its box. The dipole is the whole cell's, and is positive where its positive end is on top.", "in_order": [{"state": "the surface before the step", "is": "a minimum", "lengths_Å": {"O78–H91": 2.28, "O90–H91": 0.96, "Si74–O78": 1.6}, "stiff_vibrations_per_cm": [3786], "bonded_neighbours_Å": {"Si74": "F100 1.56, F103 1.57, F101 1.57, O78 1.60", "O78": "Si74 1.60, Si71 1.63", "O90": "H91 0.96, Si69 1.63", "H91": "O90 0.96"}, "bader_charges_e": {"Si74": 3.39, "O78": -1.68, "O90": -1.44, "H91": 0.62}, "gap_eV": {"r²SCAN+rVV10": 6.44, "HSE06-D3(BJ)": 7.54}, "band_edges_from_the_vacuum_eV": {"r²SCAN+rVV10": {"highest_filled": -8.2, "lowest_empty": -1.76}, "HSE06-D3(BJ)": {"highest_filled": -9.14, "lowest_empty": -1.6}}, "dipole_e_Å": -0.34, "angles_deg": {"Si74–O78–Si71": 142}}, {"state": "the arriving gas", "is": "a molecule of HF", "lengths_Å": {"F105–H106": 0.92}, "stiff_vibrations_per_cm": [4095], "bonded_neighbours_Å": {"F105": "H106 0.92", "H106": "F105 0.92"}, "bader_charges_e": {"F105": -0.72, "H106": 0.72}, "homo_lumo_gap_eV": {"r²SCAN+rVV10": 9.73, "HSE06-D3(BJ)": 10.74}}, {"state": "the adsorbed complex", "is": "a minimum off the path, the lowest that was found with the gas whole, which may lie at another site", "energy_eV": -0.65, "lengths_Å": {"F105–H106": 0.96, "H106–O92": 1.58, "F105–H99": 1.77}, "stiff_vibrations_per_cm": [3317, 3806], "bonded_neighbours_Å": {"O92": "H93 0.96, Si71 1.65", "H99": "O98 0.97", "F105": "H106 0.96", "H106": "F105 0.96"}, "bader_charges_e": {"O92": -1.43, "H99": 0.66, "F105": -0.78, "H106": 0.74, "sum over the atoms from the gas": -0.03}, "gap_eV": {"r²SCAN+rVV10": 6.33, "HSE06-D3(BJ)": 7.44}, "dipole_e_Å": -0.44}, {"state": "the path's start", "is": "a minimum", "energy_eV": -0.54, "lengths_Å": {"Si74–F105": 4.26, "O90–H106": 1.55, "O78–H91": 2.7, "F105–H106": 0.96, "O90–H91": 0.97, "Si74–O78": 1.59}}, {"state": "the saddle", "is": "a saddle", "energy_eV": -0.08, "lengths_Å": {"Si74–F105": 1.72, "O90–H106": 1.03, "O78–H91": 1.45, "F105–H106": 1.47, "O90–H91": 1.05, "Si74–O78": 1.7}, "angles_deg": {"H106–F105–Si74": 113, "O78–Si74–F105": 88, "F105–H106–O90": 149, "H91–O90–H106": 93, "O90–H91–O78": 153, "Si74–O78–H91": 111}, "imaginary_wavenumber_per_cm": 55, "stiff_vibrations_per_cm": [1619, 2346, 2798], "bonded_neighbours_Å": {"Si74": "F101 1.58, F100 1.60, F103 1.69, F105 1.72, O78 1.70", "O78": "Si71 1.64, Si74 1.70", "O90": "H106 1.03, H91 1.05, Si69 1.71", "H91": "O90 1.05", "F105": "Si74 1.72", "H106": "O90 1.03"}, "bader_charges_e": {"Si74": 3.4, "O78": -1.63, "O90": -1.42, "H91": 0.67, "F105": -0.84, "H106": 0.69}, "gap_eV": {"r²SCAN+rVV10": 6.51, "HSE06-D3(BJ)": 7.67}, "dipole_e_Å": -0.68}, {"state": "intermediate 1", "is": "a minimum", "energy_eV": -0.3, "lengths_Å": {"Si74–F105": 1.64, "O90–H106": 0.97, "O78–H91": 1.03, "F105–H106": 1.94, "O90–H91": 1.5, "Si74–O78": 1.79}}, {"state": "the path's end", "is": "a minimum", "energy_eV": -0.48, "lengths_Å": {"Si74–F105": 1.57, "O90–H106": 0.96, "O78–H91": 0.98, "F105–H106": 5.58, "O90–H91": 1.72, "Si74–O78": 2.59}, "stiff_vibrations_per_cm": [3414, 3775], "bonded_neighbours_Å": {"Si74": "F101 1.56, F103 1.57, F100 1.57, F105 1.57", "O78": "H91 0.98, Si71 1.62", "O90": "H106 0.96, Si69 1.63", "H91": "O78 0.98", "F105": "Si74 1.57", "H106": "O90 0.96"}, "bader_charges_e": {"Si74": 3.4, "O78": -1.49, "O90": -1.45, "H91": 0.66, "F105": -0.86, "H106": 0.63}, "gap_eV": {"r²SCAN+rVV10": 6.41, "HSE06-D3(BJ)": 7.52}, "dipole_e_Å": -0.45}, {"state": "the surface after the step", "is": "a minimum", "lengths_Å": {"O90–H106": 0.96, "O78–H91": 0.97, "O90–H91": 1.78}, "stiff_vibrations_per_cm": [3547, 3812], "bonded_neighbours_Å": {"O78": "H91 0.97, Si71 1.60", "O90": "H106 0.96, Si69 1.63", "H91": "O78 0.97", "H106": "O90 0.96"}, "bader_charges_e": {"O78": -1.49, "O90": -1.44, "H91": 0.65, "H106": 0.63}, "gap_eV": {"r²SCAN+rVV10": 6.26, "HSE06-D3(BJ)": 7.36}, "band_edges_from_the_vacuum_eV": {"r²SCAN+rVV10": {"highest_filled": -7.97, "lowest_empty": -1.7}, "HSE06-D3(BJ)": {"highest_filled": -8.91, "lowest_empty": -1.55}}, "dipole_e_Å": -0.27}, {"state": "the leaving gas", "is": "a molecule of SiF₄", "lengths_Å": {"Si74–F105": 1.56}, "bonded_neighbours_Å": {"Si74": "F103 1.56, F105 1.56, F101 1.56, F100 1.56", "F105": "Si74 1.56"}, "bader_charges_e": {"Si74": 3.4, "F105": -0.85}, "homo_lumo_gap_eV": {"r²SCAN+rVV10": 10.51, "HSE06-D3(BJ)": 11.53}}]}, "structures": {"about": "Positions in Å of the reacting groups and the atoms that hold them, with the vacuum along +z. The minima and saddles are r²SCAN+rVV10's. The slab is periodic in its plane, so two bonded atoms may be printed a cell apart.", "the path's start": "Si69 6.20 -0.64 14.35; Si71 10.74 0.40 14.55; Si74 8.83 0.85 16.95; O78 9.50 0.38 15.59; O90 7.36 -1.68 14.86; H91 8.21 -1.66 14.38; F100 7.68 -0.11 17.40; F101 9.89 0.89 18.10; F103 8.27 2.32 16.84; F105 7.54 -3.21 16.83; H106 7.44 -2.57 16.12", "the saddle": "Si69 5.88 -0.31 14.25; Si71 10.70 0.43 14.56; Si74 8.92 1.27 16.87; O78 9.34 0.37 15.49; O90 7.27 -0.85 15.09; H91 8.21 -0.39 14.99; F100 7.68 2.26 16.73; F101 9.69 1.04 18.23; F103 9.97 2.50 16.41; F105 7.82 0.00 17.28; H106 7.24 -0.66 16.11", "the path's end": "Si69 6.17 -0.60 14.38; Si71 10.70 0.33 14.59; Si74 9.31 1.53 17.93; O78 9.52 0.26 15.69; O90 7.47 -1.36 15.02; H91 8.78 -0.36 15.52; F100 9.16 2.30 19.30; F101 8.12 0.52 17.90; F103 10.73 0.87 18.00; F105 9.23 2.67 16.85; H106 7.54 -2.32 14.99"}, "run_times": ["r²SCAN+rVV10 relaxation, with the learned potential PET-MAD choosing the steps, 22 runs (100 to 106 atoms): 33 to 145 s each on 16 vCPUs (AMD EPYC, AMD EPYC 9755).", "r²SCAN+rVV10 single point, with a search for lower electronic states, 31 runs (100 to 106 atoms): 39 to 118 s each on 16 vCPUs (AMD EPYC, AMD EPYC 9755, Intel Xeon).", "search for the lowest product with the learned potential PET-MAD and D3(BJ), 4 runs (102 to 106 atoms): 469 to 1,002 s each on 16 vCPUs (AMD EPYC).", "r²SCAN+rVV10 relaxation of a molecule in the DFT code, with the learned potential PET-MAD choosing the steps, 4 runs (2 to 5 atoms): 11 to 25 s each on 8 vCPUs (AMD EPYC).", "r²SCAN+rVV10 single point of a molecule in the DFT code, with a search for lower electronic states, 4 runs (2 to 5 atoms): 17 to 27 s each on 8 vCPUs (AMD EPYC).", "relaxations with the learned potential PET-MAD and D3(BJ) (104 atoms): 745 s on 8 vCPUs (AMD EPYC).", "search for the step's paths with the learned potential PET-MAD and D3(BJ) (106 atoms): 8,132 s on 16 vCPUs (AMD EPYC).", "starts for a second search with the learned potential PET-MAD and D3(BJ) (106 atoms): 684 s on 8 vCPUs (AMD EPYC).", "searches for saddles and their ends with a learned potential, and not DFT (106 atoms): 135 s on one shared H100.", "single points on a second search's paths with the learned potential PET-MAD and D3(BJ) (106 atoms): 376 s on 4 vCPUs (AMD EPYC).", "r²SCAN+rVV10 search for saddles and their ends in the DFT code, with the learned potential PET-MAD choosing the steps (106 atoms): 6,238 s on 16 vCPUs (AMD EPYC).", "first guesses at the step's saddles with the learned potential PET-MAD and D3(BJ) (106 atoms): 461 s on 16 vCPUs (AMD EPYC).", "relaxations with a learned potential, and not DFT (101 atoms): 68 s on one shared H100.", "checks of the proposed structures with the learned potential PET-MAD and D3(BJ) (106 atoms): 49 s on 8 vCPUs (AMD EPYC).", "rev-vdW-DF2 single point of a molecule in the DFT code, with a search for lower electronic states, 2 runs (2 to 5 atoms): 9 to 17 s each on 8 vCPUs (AMD EPYC).", "RPBE single point of a molecule in the DFT code, with a search for lower electronic states, 2 runs (2 to 5 atoms): 6 to 10 s each on 8 vCPUs (AMD EPYC).", "HSE06-D3(BJ) single point of a molecule in the DFT code, with a search for lower electronic states, 2 runs (2 to 5 atoms): 12 to 16 s each on 8 vCPUs (AMD EPYC).", "ωB97M-V single point of a molecule in the DFT code, with a search for lower electronic states, 2 runs (2 to 5 atoms): 30 to 40 s each on 8 vCPUs (AMD EPYC).", "rev-vdW-DF2 single point, with a search for lower electronic states, 2 runs (101 to 104 atoms): 48 to 64 s each on 16 vCPUs (AMD EPYC, Intel Xeon).", "RPBE single point, with a search for lower electronic states, 2 runs (101 to 104 atoms): 28 to 56 s each on 16 vCPUs (Intel Xeon).", "HSE06-D3(BJ) single point, with a search for lower electronic states (104 atoms): 12 s on one H200.", "ωB97M-V single point, with a search for lower electronic states (104 atoms): 27 s on one H200.", "rev-vdW-DF2 single points on 5 structures in the DFT code, with a search for lower electronic states (106 atoms): 225 s on 16 vCPUs (AMD EPYC).", "RPBE single points on 5 structures in the DFT code, with a search for lower electronic states (106 atoms): 158 s on 16 vCPUs (AMD EPYC).", "HSE06-D3(BJ) single points on 5 structures in the DFT code, with a search for lower electronic states (106 atoms): 81 s on one H200.", "ωB97M-V single points on 5 structures in the DFT code, with a search for lower electronic states (106 atoms): 118 s on one H200.", "r²SCAN+rVV10 force constants by finite differences in the DFT code, 11 runs (101 to 106 atoms): 227 to 932 s each on 16 vCPUs (AMD EPYC, Intel Xeon).", "r²SCAN+rVV10 force constants by finite differences in the DFT code, 2 runs (2 to 5 atoms): 25 to 86 s each on 8 vCPUs (AMD EPYC).", "r²SCAN+rVV10 search for a saddle and its ends in the DFT code, with the learned potential PET-MAD choosing the steps, 2 runs (106 atoms): 146 to 638 s each on 16 vCPUs (AMD EPYC 9755).", "r²SCAN+rVV10 chain of points between two minima in the DFT code, with the learned potential PET-MAD choosing the steps (106 atoms): 1,072 s on 16 vCPUs (AMD EPYC 9755).", "HSE06-D3(BJ) single point, with a search for lower electronic states (101 atoms): 14 s on one H100.", "ωB97M-V single point, with a search for lower electronic states (101 atoms): 24 s on one H100.", "rev-vdW-DF2 single points on 4 structures in the DFT code, with a search for lower electronic states (106 atoms): 131 s on 16 vCPUs (AMD EPYC).", "RPBE single points on 4 structures in the DFT code, with a search for lower electronic states (106 atoms): 136 s on 16 vCPUs (Intel Xeon).", "HSE06-D3(BJ) single points on 4 structures in the DFT code, with a search for lower electronic states (106 atoms): 58 s on one H100.", "ωB97M-V single points on 4 structures in the DFT code, with a search for lower electronic states (106 atoms): 104 s on one H100.", "single points of a molecule or a capped cluster in HSE06-D3(BJ), ωB97M-V, r²SCAN+rVV10, in a triple-zeta basis, in the DFT code, 9 runs (2 to 17 atoms): 3 to 12 s each on 8 vCPUs (AMD EPYC, AMD EPYC 9755).", "CCSD(T) of a molecule or a capped cluster in a triple-zeta basis, with MP2 in a quadruple-zeta one, in the DFT code, 5 runs (10 to 17 atoms): 35 to 115 s each on 16 vCPUs (AMD EPYC 9755).", "CCSD(T) of a molecule or a capped cluster in a triple-zeta basis, with MP2 in a quadruple-zeta one, in the DFT code, 4 runs (2 to 12 atoms): 4 to 29 s each on 8 vCPUs (AMD EPYC, AMD EPYC 9755)."]}